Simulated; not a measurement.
{"series": "Permittivity and gap: perovskite SrTiO₃, as a (110) film under biaxial strain", "what_changes": "the strain", "about": "These values are gathered from the members' own records, and the series may have further members that aren't given here. A pair of members is compared in the methods that have both. The methods disagree on it if two put it in opposite orders, each by more than any stated margin, and it's otherwise too close to tell if one is within that margin. Signs are counted likewise. A percentage is null where the mean size is within the margin. Agreement between methods doesn't show that they're right.", "quantities": [{"quantity": "1000 over the static permittivity normal to the film", "methods_and_checks": ["DFT in VASP at 0 K, in small ordered cells, from structures that the learned potential PET-MAD proposed. Each functional has its own relaxations. A ferroelectric cell's permittivity is that of one frozen domain. So a dopant or strain that makes it more polar can lower it here, and yet raise it at room temperature, by bringing the Curie point nearer. No such permittivity has a check against measurements. Of the checks against measurements that bear on such cells, r²SCAN+rVV10 passed 2 and missed 3, as the members' records say. Undoped SrTiO₃ is slightly ferroelectric here in r²SCAN+rVV10 and PBEsol, but not in the LDA, so a change that undoes this can raise its permittivity. The real crystal isn't polar even when cold, because of its ions' quantum motion, which is left out here."], "agreement": {"margin": 0.3, "all methods": {"on_each_pair's_order": {"agree": 15, "disagree": 12, "too_close_to_tell": 9}}, "PBEsol against r²SCAN+rVV10": {"on_each_pair's_order": {"agree": 28, "disagree": 0, "too_close_to_tell": 8}, "mean_difference": 1.83, "mean_absolute_difference_as_percent_of_the_mean_size": 53.1}}}, {"quantity": "1000 over the mean static permittivity"}, {"quantity": "the permittivity between fields of ±1 MV/cm normal to the film", "methods_and_checks": ["DFT in VASP at 0 K, in small ordered cells, from structures that the learned potential PET-MAD proposed. Each functional has its own relaxations. Of the checks against measurements that bear on such cells, r²SCAN+rVV10 passed none and missed 1, as the members' records say."], "agreement": {"margin": 7.3, "all methods": {"on_each_pair's_order": {"agree": 14, "disagree": 7, "too_close_to_tell": 15}}, "PBEsol against r²SCAN+rVV10": {"on_each_pair's_order": {"agree": 19, "disagree": 1, "too_close_to_tell": 16}, "mean_difference": 5.62, "mean_absolute_difference_as_percent_of_the_mean_size": 16.6}}}, {"quantity": "the gap, in eV", "methods_and_checks": ["DFT in VASP at 0 K, in small ordered cells, from structures that the learned potential PET-MAD proposed. Each functional has its own relaxations, but for the hybrids and any G₀W₀, which are on the r²SCAN+rVV10 structures. Of the checks against measurements that bear on such cells, HSE06 passed 1 and missed none, as the members' records say."], "agreement": {"margin": 0.02, "all methods": {"on_each_pair's_order": {"agree": 16, "disagree": 9, "too_close_to_tell": 11}}, "PBEsol against r²SCAN+rVV10": {"on_each_pair's_order": {"agree": 18, "disagree": 1, "too_close_to_tell": 17}, "mean_difference": -0.307, "mean_absolute_difference_as_percent_of_the_mean_size": 12.7}, "HSE06 against r²SCAN+rVV10": {"on_each_pair's_order": {"agree": 23, "disagree": 0, "too_close_to_tell": 13}, "mean_difference": 1.12, "mean_absolute_difference_as_percent_of_the_mean_size": 46.1}, "dielectric-dependent hybrid against r²SCAN+rVV10": {"on_each_pair's_order": {"agree": 19, "disagree": 0, "too_close_to_tell": 17}, "mean_difference": 1.06, "mean_absolute_difference_as_percent_of_the_mean_size": 43.9}}}]}